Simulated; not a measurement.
{"formula": "HfVAl", "space_group": "Amm2", "property": "relaxed structure and formation energy", "method": {"name": "r²SCAN", "program": "dft", "known_error": "On magnetic metals in our tests, it missed measured formation enthalpies by 0.08 eV per atom and volumes by 2% on average. Its competing phases and elements may have used any of our builds. Put on one zero, their energies agreed within 0.13 meV per atom in nine of ten, but about one magnetic run in fifty ended in another state."}, "notes": ["A learned potential took the relaxation's first steps, and DFT finished it. No distortion of lower symmetry was looked for, except any that an order of spins or orbitals brings, so the crystal may be unstable against one.", "The values with spin–orbit coupling rest on a further run, with no atom moved and the spins started along c. All the others leave it out.", "The hull is built from a list of measured and predicted phases of these elements, in the same method. Most of those were relaxed by a learned potential and then loosely by DFT, which in a few left the potential's cell as it was.", "In our tests the cohesive energies of 22 transition metals missed by 0.4 eV per atom on average, and a compound carries its elements' errors in proportion.", "The states at the Fermi level are averaged over about 0.1 eV.", "A label such as Hf1 counts that element's sites, in the structure's order.", "The formation energy is relative to hcp Hf, bcc V and fcc Al.", "Our list of phases has no other structure of this formula, so none was compared.", "r²SCAN can give a metal moments that are too large, or that the real one lacks, and can choose the wrong order.", "r²SCAN's large moments on V made several metals' volumes over 5% too large in our tests."], "values": {"formation_energy_eV_per_atom": -0.319, "energy_above_hull_meV_per_atom": 35, "cohesive_energy_eV_per_atom": 5.19, "band_gap_eV": 0.0, "states_at_fermi_level_per_eV_per_atom": 0.73, "unenhanced_sommerfeld_coefficient_mJ_per_K2_per_mol_of_atoms": 1.72, "density_g_per_cm3": 8.27, "volume_Å3_per_atom": 17.15, "magnetic_order": "antiferromagnetic", "kind_of_order_is_decided_in_this_method": true, "net_moment_μB_per_formula_unit": 0.0, "formation_energy_with_spin_orbit_eV_per_atom": -0.322, "band_gap_with_spin_orbit_eV": 0.0, "states_at_fermi_level_with_spin_orbit_per_eV_per_atom": 0.73, "dimensions_of_bonding": 3, "is_polar": true, "nearest_neighbours_Å": {"V–V": 2.4, "V–Al": 2.57, "Hf–V": 3.01, "Hf–Al": 3.03}, "neighbours": {"Hf1": "5 Al (1 at 3.03, 2 at 3.11 and 2 at 3.12 Å), 7 V at 3.03 to 3.11 Å and 4 Hf (1 at 3.12, 2 at 3.22 and 1 at 3.24 Å)", "Hf2": "5 V (2 at 3.01, 1 at 3.02 and 2 at 3.11 Å), 7 Al (2 at 3.08, 3 at 3.09 and 2 at 3.10 Å) and 4 Hf (2 at 3.22, 1 at 3.24 and 1 at 3.28 Å)", "V1 and V3": "4 V at 2.40 to 2.88 Å, 2 Al at 2.64 to 2.66 Å and 6 Hf at 3.01 to 3.08 Å [icosahedron]", "V2": "6 Al (2 at 2.57, 2 at 2.67 and 2 at 2.68 Å) and 6 Hf at 3.11 Å [icosahedron]", "Al1": "4 V (1 at 2.64, 2 at 2.66 and 1 at 2.67 Å), 2 Al at 2.70 Å and 6 Hf at 3.03 to 3.11 Å [icosahedron]", "Al2": "2 V at 2.57 and 2.68 Å, 4 Al (1 at 2.58 and 3 at 2.70 Å) and 6 Hf (2 at 3.09, 2 at 3.10 and 2 at 3.12 Å) [icosahedron]"}, "lowest_mixture_of_other_formulas": [{"formula": "Hf4Al3", "space_group": "P6/mmm", "share_of_atoms": 0.518, "formation_energy_eV_per_atom": -0.446, "structure_is_from": "the Materials Project"}, {"formula": "V3Al", "space_group": "Fm-3m", "share_of_atoms": 0.444, "formation_energy_eV_per_atom": -0.278, "structure_is_from": "our own calculations"}, {"formula": "Hf", "share_of_atoms": 0.037}], "energy_above_that_mixture_meV_per_atom": 35}, "structure": {"cell": {"a": 8.597, "b": 5.282, "c": 9.067}, "sites": [["Hf", "4c", 0.1817, 0, 0], ["Hf", "4c", 0.3089, 0, 0.336], ["V", "2a", 0, 0, 0.4943], ["V", "2b", 0.5, 0, 0.8379], ["V", "4d", 0, 0.2276, 0.2545], ["Al", "4c", 0.2445, 0, 0.6712], ["Al", "4e", 0.5, 0.2442, 0.0829]], "relaxed_in": "r²SCAN", "before_relaxation": {"source": "a guess, made by putting other elements into another crystal's structure, and relaxing or resizing it with learned potentials", "space_group": "Amm2", "cell": {"a": 8.576, "b": 5.223, "c": 9.034}, "sites": [["Hf", "4c", 0.1833, 0, 0], ["Hf", "4c", 0.3101, 0, 0.3381], ["V", "2a", 0, 0, 0.4967], ["V", "2b", 0.5, 0, 0.8403], ["V", "4d", 0, 0.2309, 0.2624], ["Al", "4c", 0.2467, 0, 0.675], ["Al", "4e", 0.5, 0.2447, 0.0844]]}}, "notes_on_the_results": {"notes": ["The relaxed crystal is itself among the listed phases, one built by analogy with a form of HfMnAl."]}, "run_times": {"relaxation_and_ground_state": ["The learned potential PET-OMat, first guess at the structure, which DFT may not use (12 atoms): 10 s on 4 vCPUs (AMD EPYC).", "r²SCAN single point (12 atoms, 48 k-points, spin-polarised): 8.7 min on 4 vCPUs (Intel Xeon).", "r²SCAN relaxation, 2 runs (spin-polarised, 6 steps): 83 s (24 atoms, 90 k-points) and 89 s (12 atoms, 180 k-points) on 16 vCPUs.", "r²SCAN single point (12 atoms, 256 k-points, light settings): 48 s on 4 vCPUs (Intel Xeon).", "r²SCAN single point, 16 runs (spin-polarised): from 21 s (12 atoms, 256 k-points, light settings) to 2.3 min (24 atoms, 128 k-points, light settings) on 16 vCPUs, summing to 18 min.", "r²SCAN single point with band energies (24 atoms, 224 k-points, bands at 135 k-points, spin-polarised): 5.6 min on 16 vCPUs (Intel Xeon).", "r²SCAN single point with density of states (24 atoms, 54 k-points, 432-point k-mesh for the density of states, spin-polarised): 95 s on 16 vCPUs (Intel Xeon).", "r²SCAN+SOC single point with density of states (24 atoms, 54 k-points, 432-point k-mesh for the density of states): 5.7 min on 16 vCPUs (Intel Xeon).", "Together these used 9.5 vCPU-hours."]}}